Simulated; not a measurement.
{"formula": "MnFe2O4", "space_group": "Fd-3m", "property": "the electronic and static permittivities, Born charges and optical vibrations at Γ", "method": {"name": "the dielectric response, starting from the crystal as relaxed in HSE06", "program": "our DFT code", "run_in": "HSE06", "as_run": ["Our DFT code calculated the response to a field and the vibrations at Γ by perturbation theory in HSE06, for the relaxed crystal, in its magnetic order. The force constants come from a coarser k-mesh than usual, on which soft polar vibrations come out too soft."], "by_quantity": ["birefringence: HSE06, of the electrons alone, at long wavelengths; in size", "refractive index: HSE06, of the electrons alone, at long wavelengths"], "in_general": "Perturbation theory gives the electronic permittivity and, except in most magnets, the Born charges. Where it can't take the ground state's functional, another stands in. Harmonic vibrations give the ions' part. Against measurements, r²SCAN's electronic permittivity was typically 5% off (HSE06's 2%), at worst 31% high or 66% low, and the top frequency 3%. Across 120 crystals, r²SCAN's static permittivity was typically 4% off below 20, and 21% above. Our DFT code gives the electrons' response and force constants. A repeat uses VASP. Our own scripts take slopes where runs give only forces or Berry phases, impose symmetry and sum rules, find the modes, and apply Gonze and Lee's formulas.", "caveats": ["It is calculated as a normal spinel, with all the Mn on the tetrahedral sites. Real samples are partly inverted."]}, "notes": ["Our DFT code calculated the response to a field and the vibrations at Γ by perturbation theory in HSE06, for the relaxed crystal, in its magnetic order. The force constants come from a coarser k-mesh than usual, on which soft polar vibrations come out too soft."], "values": {"electronic_permittivity": 5.31, "static_permittivity": 18.0, "refractive_index": 2.304, "birefringence": 0, "lowest_optical_vibration_at_Γ_in_cm⁻¹": 125, "highest_vibration_at_Γ_without_the_longitudinal_shift_in_cm⁻¹": 649, "highest_vibration_at_Γ_with_the_longitudinal_shift_in_cm⁻¹": 649}, "structure": {"origin_choice": 2, "cell": {"a": 8.508}, "sites": [["Mn", "8a", 0.125, 0.125, 0.125], ["Fe", "16d", 0.5, 0.5, 0.5], ["O", "32e", 0.2615, 0.2615, 0.2615]], "relaxed_in": "HSE06", "starting_structure": "a measured one from the Crystallography Open Database"}, "notes_on_the_results": {"notes": ["Electronic permittivity ε∞, with the ions held: 5.31. Well below the gap and above the vibrations, the mean gives a refractive index of 2.304.", "Born charges in e, as means over directions: Mn +2.23, Fe +3.53 (principal values +2.82, +2.82 and +4.95), O −2.32.", "Static permittivity, with the ions free and the cell held: 18.0. Of the 12.7 that the ions add to the mean, 10.7 comes from the vibration at 289 cm⁻¹ (kinetic energy 56% O, 30% Fe and 13% Mn). The lowest vibration that adds 0.1 or more is at 178 cm⁻¹ (47% Mn and 46% Fe), and adds 0.26. The polar vibrations' mean frequency, weighted by what each adds and taken over inverse squares, is 294 cm⁻¹.", "Optical vibrations at Γ, without the longitudinal shift, in cm⁻¹: 125 (×3), 178* (×3), 193 (×3), 205 (×2), 289* (×3), 311 (×3), 340 (×3), 344 (×2), 360* (×3), 418, 461 (×3), 470 (×2), 524* (×3), 572 (×3), 624, 649. Those marked * are infrared-active. The lowest one's kinetic energy is 94% Fe, and the highest one's 100% O. With the field that a long polar wave brings, the polar vibrations reach 620 cm⁻¹ at most, so the highest frequency is still the 649 of one that isn't polar."]}, "run_times": {"this_calculation": ["Our DFT code, HSE06 DFPT Γ-point phonons with their ground state (14 atoms, 3×3×3 k-mesh, spin-polarised): 9.5 min on 16 vCPUs (Intel Xeon).", "Our DFT code, HSE06 single point (14 atoms, 4×4×4 k-mesh, spin-polarised): 1.7 min on 16 vCPUs (Intel Xeon).", "Our DFT code, HSE06 DFPT permittivity and Born charges with their ground state (14 atoms, 4×4×4 k-mesh, 6×6×6 k-mesh for the field's response in a reduced basis, 2×2×2 k-mesh for the exact exchange in that response, spin-polarised): 11 min on 32 vCPUs (Intel Xeon).", "Together these used 9.0 vCPU-hours."]}}